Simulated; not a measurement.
{"material": "amorphous Ta₇₆Co₁₃W₁₁", "nominal_atomic_percent": {"Co": 13.0, "Ta": 76.0, "W": 11.0}, "how_its_cells_were_made": "The learned potential PET-OMat-S 1.0 cooled 6 melts of about 100 atoms (starting temperature 2800 to 3300 K) at 22 to 26 K/ps, with its pressure corrected to DFT's, to 45% of their starting temperature, and then to 300 K in a few ps. VASP, in r²SCAN at one k-point, with collinear spin from a ferromagnetic start, then relaxed each glass's atoms and volume at 0 K. So fast a quench leaves more disorder than a real glass has, and the composition may really crystallise or unmix.", "cell": "Number 5 of 6. One cell's values scatter about the glass's.", "atoms_in_the_cell": {"Co": 13, "Ta": 75, "W": 11}, "structure": {"method": "A learned potential's quench, relaxed in r²SCAN by VASP.", "cubic_cell_side_angstrom": 11.956, "positions_angstrom": {"Co": [[10.72, 3.4, 2.17], [4.24, 8.85, 8.76], [9.13, 4.37, 6.71], [3.33, 1.01, 8.94], [0.17, 7.33, 6.33], [5.32, 11.4, 8.52], [1.3, 3.19, 0.02], [3.55, 3.72, 1.36], [11.77, 0.2, 5.58], [10.13, 8.36, 6.53], [6.28, 8.09, 0.58], [4.29, 4.82, 8.96], [10.08, 11.49, 3.99]], "Ta": [[7.81, 5.82, 11.8], [9.0, 1.35, 1.51], [2.13, 5.49, 6.15], [10.35, 3.66, 11.84], [2.32, 11.33, 5.37], [3.34, 0.91, 1.1], [3.65, 8.18, 11.16], [7.74, 10.85, 3.82], [9.71, 6.33, 5.26], [1.09, 7.0, 3.96], [5.85, 4.24, 3.57], [8.29, 10.83, 11.16], [10.09, 5.94, 2.37], [11.91, 4.49, 4.25], [8.41, 7.0, 7.78], [4.18, 10.1, 1.09], [0.23, 10.11, 7.26], [5.31, 5.96, 1.24], [6.83, 4.65, 8.44], [9.53, 5.16, 9.6], [9.1, 2.67, 8.5], [9.54, 8.61, 3.71], [10.66, 0.48, 7.9], [2.51, 6.7, 8.83], [11.33, 2.87, 6.52], [7.86, 3.88, 1.6], [2.88, 4.74, 3.51], [5.82, 6.83, 9.98], [2.42, 8.41, 6.31], [4.46, 4.14, 6.19], [11.13, 1.72, 3.75], [5.62, 2.21, 8.7], [2.4, 3.52, 8.21], [1.44, 11.89, 2.9], [11.75, 8.29, 1.87], [10.93, 9.49, 11.31], [5.77, 8.88, 2.94], [10.05, 0.77, 10.72], [4.19, 1.09, 6.48], [7.48, 6.5, 3.12], [3.24, 2.52, 10.76], [2.82, 9.31, 3.57], [4.76, 11.55, 3.5], [0.51, 5.02, 10.31], [1.81, 2.5, 5.24], [8.87, 3.83, 4.18], [3.36, 11.14, 10.61], [0.02, 9.76, 4.51], [0.02, 2.47, 9.6], [0.1, 1.06, 0.64], [2.91, 7.29, 1.76], [5.91, 9.72, 10.66], [0.66, 11.63, 9.9], [6.94, 9.46, 8.13], [9.77, 9.99, 8.92], [11.57, 5.25, 7.62], [4.86, 9.76, 5.8], [3.19, 5.34, 11.34], [2.99, 10.72, 7.9], [0.73, 5.34, 1.35], [5.67, 0.67, 11.02], [4.5, 6.89, 4.52], [5.17, 7.01, 7.25], [8.69, 8.5, 1.08], [6.77, 2.78, 6.17], [11.24, 7.5, 9.05], [6.97, 1.6, 3.61], [7.77, 2.51, 10.94], [9.01, 1.28, 5.68], [10.35, 10.85, 1.73], [1.5, 10.05, 0.54], [9.27, 10.52, 6.21], [6.7, 11.39, 1.37], [7.26, 8.28, 5.48], [4.02, 2.11, 3.75]], "W": [[6.98, 5.52, 5.76], [1.4, 2.73, 2.44], [5.61, 4.03, 11.1], [10.54, 6.64, 11.73], [8.48, 8.02, 10.34], [1.45, 9.16, 9.49], [1.09, 7.41, 11.44], [7.85, 0.19, 8.6], [5.7, 2.33, 1.27], [1.39, 1.0, 7.48], [6.68, 11.81, 6.22]]}}, "density": {"method": "The volume that VASP's r²SCAN gave after the learned potential's quench.", "known_error": "Against 31 measured amorphous metals it was 3% high on average, and its root-mean-square error in a change was 9%.", "g_per_cm3": 15.9}}